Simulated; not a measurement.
{"material": "amorphous Hf₀.₉In₀.₁O₁.₉₅ on Si", "family": "amorphous insulators on silicon, germanium and other cubic channels", "design": {"channel": "Si", "host": "Hf", "guest": "In", "share": 0.1, "nitrogen": 0}, "what": "one cell of amorphous Hf₀.₉In₀.₁O₁.₉₅", "formula": "Hf32In4O70", "method": "Quenched from the melt with the learned potential PET-MAD, which also gave the vibrations, and relaxed with its cell in r²SCAN (our DFT code). The gap with vibrations is from one snapshot, so its difference from the gap at rest is noisy. A gap is at Γ. It passes over one filled level for every 20 anions, and up to as many empty ones that are spread over fewer than ten atoms. The optical permittivity is from r²SCAN in VASP.", "check_against_measurements": {"summary": "This method failed its check, against internal photoemission from one group on 12 channels and photoemission from seven groups on silicon. Between channels, a change in the insulator's conduction edge over the channel's valence edge was 0.68 eV off (root mean square), where 0.5 was allowed and predicting no change gives 0.70. A change of insulator was 0.69 eV off for electrons, against 0.64, and 0.87 for holes, against 0.92. Without silica, both were about twice as far off as predicting no change. Against internal photoemission, the conduction edges of insulators other than silica lay 0.5 eV too low on silicon, on average, and 0.5 eV too high on germanium. Barriers for holes were 0.7 eV too high on average, and Al₂O₃'s and HfO₂'s on silicon 0.9 to 2.3 eV too high. Nine of the alloy channels weren't compared, SiGe among them. The channel's gap, which the barrier for electrons subtracts, is unchecked, as are the density, the permittivity and the bonds.", "properties": {}}, "caveats": ["By our own rule, a cell is partly crystallised if its cations' strongest Bragg peak is over half a perfect crystal's. Glassy ones have 0.15 to 0.4 of it, and some lie between.", "The hybrid's gaps of these glasses can miss those of real films by about 2 eV either way. Silica's is 9.9 eV against a measured 8.9 (Afanas'ev and Stesmans, 2000)."], "quench_ps": 13.8, "partly_crystallised": false, "density_g_cm3": 8.844, "optical_permittivity_zz": 4.157, "gap_ev": {"r2scan": 4.074, "hse06": 5.143, "dielectric_dependent_pbe0": 5.803, "dielectric_dependent_pbe0_with_vibrations": 5.714}, "cations": {"Hf": {"anions_around": 6.344, "median_bond_angstrom": 2.107}, "In": {"anions_around": 4.75, "median_bond_angstrom": 2.087}}, "largest_force_left_ev_angstrom": 0.052, "structure_from_learned_potential": {"lattice_angstrom": [[11.069, 0.0, 0.0], [0.0, 11.069, 0.0], [0.0, 0.0, 11.069]], "sites_fractional": [["O", 0.5346, 0.5095, 0.9844], ["O", 0.2026, 0.1237, 0.9655], ["O", 0.3018, 0.4662, 0.0876], ["O", 0.738, 0.5781, 0.1623], ["O", 0.9564, 0.0703, 0.3992], ["O", 0.6386, 0.4787, 0.4225], ["Hf", 0.9652, 0.3755, 0.8039], ["Hf", 0.0548, 0.0336, 0.8596], ["Hf", 0.6695, 0.3867, 0.9006], ["Hf", 0.5615, 0.0164, 0.3036], ["Hf", 0.4721, 0.9433, 0.7401], ["Hf", 0.4702, 0.3936, 0.1207], ["Hf", 0.6263, 0.2874, 0.4119], ["O", 0.5024, 0.0656, 0.1383], ["O", 0.5347, 0.7621, 0.005], ["O", 0.0214, 0.8302, 0.516], ["Hf", 0.2995, 0.8275, 0.3007], ["O", 0.0907, 0.2462, 0.434], ["O", 0.4919, 0.3662, 0.2969], ["Hf", 0.1302, 0.0847, 0.3381], ["O", 0.6859, 0.1661, 0.2861], ["O", 0.3894, 0.2439, 0.0519], ["In", 0.3599, 0.121, 0.5276], ["Hf", 0.0333, 0.7699, 0.1728], ["O", 0.3249, 0.0357, 0.3014], ["O", 0.0529, 0.057, 0.6806], ["O", 0.8144, 0.3848, 0.2519], ["O", 0.5212, 0.2856, 0.8363], ["O", 0.1963, 0.6958, 0.2103], ["In", 0.7243, 0.4396, 0.6127], ["In", 0.1721, 0.5147, 0.2278], ["Hf", 0.7965, 0.5492, 0.3485], ["O", 0.0108, 0.2088, 0.8776], ["Hf", 0.8665, 0.958, 0.0628], ["O", 0.9518, 0.5599, 0.7624], ["O", 0.633, 0.8845, 0.1804], ["O", 0.6325, 0.9645, 0.8357], ["O", 0.0455, 0.4008, 0.1608], ["Hf", 0.5862, 0.9522, 0.0146], ["O", 0.4173, 0.0017, 0.9291], ["O", 0.7246, 0.0734, 0.0511], ["O", 0.9416, 0.1363, 0.1246], ["O", 0.3178, 0.8872, 0.1188], ["Hf", 0.9834, 0.6623, 0.6074], ["O", 0.7798, 0.8112, 0.0076], ["O", 0.6975, 0.7271, 0.7927], ["O", 0.7939, 0.2804, 0.5056], ["Hf", 0.4408, 0.5353, 0.4025], ["O", 0.9277, 0.7945, 0.7483], ["O", 0.1665, 0.7193, 0.6608], ["Hf", 0.4313, 0.396, 0.6956], ["O", 0.5161, 0.6573, 0.5422], ["O", 0.3107, 0.2891, 0.5854], ["Hf", 0.1757, 0.3893, 0.5129], ["O", 0.8378, 0.0291, 0.5966], ["O", 0.0272, 0.3214, 0.6459], ["O", 0.8809, 0.9891, 0.8731], ["O", 0.3165, 0.6922, 0.4277], ["O", 0.0424, 0.9022, 0.0357], ["O", 0.3429, 0.5055, 0.5692], ["Hf", 0.3392, 0.6877, 0.6225], ["O", 0.0908, 0.4212, 0.9336], ["O", 0.8444, 0.5586, 0.527], ["O", 0.4784, 0.8621, 0.3661], ["O", 0.272, 0.4432, 0.3617], ["O", 0.633, 0.3149, 0.0672], ["Hf", 0.6166, 0.7963, 0.4818], ["Hf", 0.8733, 0.9114, 0.4281], ["Hf", 0.6142, 0.7048, 0.1682], ["Hf", 0.3213, 0.0752, 0.1204], ["O", 0.9586, 0.6084, 0.2629], ["O", 0.8695, 0.3366, 0.0099], ["Hf", 0.065, 0.2532, 0.0519], ["In", 0.2882, 0.8301, 0.9427], ["O", 0.791, 0.7957, 0.5556], ["Hf", 0.86, 0.6903, 0.8836], ["O", 0.4748, 0.6118, 0.2391], ["Hf", 0.3679, 0.1909, 0.8746], ["O", 0.6982, 0.7047, 0.3436], ["O", 0.2013, 0.033, 0.4979], ["O", 0.5164, 0.137, 0.4383], ["Hf", 0.8924, 0.5002, 0.0999], ["O", 0.4229, 0.7741, 0.7921], ["O", 0.38, 0.5598, 0.7857], ["Hf", 0.7786, 0.2312, 0.1451], ["O", 0.0848, 0.5397, 0.5246], ["O", 0.8962, 0.8736, 0.2393], ["O", 0.1291, 0.9007, 0.2926], ["O", 0.3429, 0.8795, 0.6048], ["O", 0.6016, 0.4948, 0.753], ["O", 0.79, 0.3401, 0.7667], ["O", 0.2924, 0.3432, 0.8173], ["Hf", 0.5455, 0.6472, 0.8556], ["O", 0.7003, 0.9484, 0.3982], ["O", 0.1762, 0.177, 0.1873], ["O", 0.5563, 0.3349, 0.578], ["Hf", 0.9416, 0.18, 0.5514], ["Hf", 0.7755, 0.9077, 0.7182], ["Hf", 0.1541, 0.9066, 0.626], ["O", 0.7807, 0.5336, 0.9371], ["O", 0.3921, 0.1021, 0.7134], ["O", 0.1924, 0.9207, 0.8093], ["O", 0.6002, 0.9141, 0.6214], ["O", 0.2118, 0.6685, 0.9462], ["O", 0.9705, 0.6542, 0.0332], ["Hf", 0.251, 0.5037, 0.9196]]}, "structure_after_r2scan": {"lattice_angstrom": [[10.798, 0.062, -0.05], [0.062, 11.108, -0.118], [-0.05, -0.118, 11.415]], "sites_fractional": [["O", 0.4914, 0.495, 0.9762], ["O", 0.2093, 0.1254, 0.9536], ["O", 0.2839, 0.4531, 0.1035], ["O", 0.7263, 0.5895, 0.1769], ["O", 0.964, 0.0661, 0.3973], ["O", 0.6316, 0.4743, 0.4271], ["Hf", 0.9772, 0.385, 0.7992], ["Hf", 0.0851, 0.079, 0.8141], ["Hf", 0.6732, 0.3863, 0.9052], ["Hf", 0.5564, 0.0136, 0.2974], ["Hf", 0.4718, 0.9358, 0.7573], ["Hf", 0.4639, 0.4016, 0.1358], ["Hf", 0.6183, 0.2836, 0.412], ["O", 0.5133, 0.0605, 0.1333], ["O", 0.5559, 0.752, 0.0204], ["O", 0.0213, 0.8259, 0.5195], ["Hf", 0.2928, 0.822, 0.2838], ["O", 0.104, 0.2393, 0.4351], ["O", 0.483, 0.3562, 0.3037], ["Hf", 0.1437, 0.0815, 0.3347], ["O", 0.6834, 0.1649, 0.2827], ["O", 0.3913, 0.2447, 0.0527], ["In", 0.3669, 0.1179, 0.5454], ["Hf", 0.0114, 0.7684, 0.1831], ["O", 0.3398, 0.0247, 0.2834], ["O", 0.0836, 0.0725, 0.6447], ["O", 0.8053, 0.3878, 0.2505], ["O", 0.5411, 0.2763, 0.8281], ["O", 0.1854, 0.6961, 0.1957], ["In", 0.7261, 0.4341, 0.6159], ["In", 0.1547, 0.5178, 0.2352], ["Hf", 0.788, 0.545, 0.3571], ["O", 0.0058, 0.2253, 0.885], ["Hf", 0.8944, 0.9945, 0.0114], ["O", 0.9439, 0.5655, 0.7707], ["O", 0.6512, 0.89, 0.1826], ["O", 0.643, 0.9682, 0.8363], ["O", 0.0335, 0.4007, 0.1519], ["Hf", 0.6066, 0.9434, 0.0157], ["O", 0.4337, 0.008, 0.9328], ["O", 0.732, 0.0814, 0.0418], ["O", 0.9461, 0.1537, 0.109], ["O", 0.3128, 0.8832, 0.1034], ["Hf", 0.9772, 0.6652, 0.6149], ["O", 0.7937, 0.8493, 0.9863], ["O", 0.6931, 0.7323, 0.795], ["O", 0.799, 0.2844, 0.4993], ["Hf", 0.4257, 0.5436, 0.4033], ["O", 0.9233, 0.7946, 0.7524], ["O", 0.1675, 0.7182, 0.661], ["Hf", 0.4363, 0.3926, 0.6971], ["O", 0.5038, 0.663, 0.54], ["O", 0.3126, 0.2867, 0.5928], ["Hf", 0.1798, 0.3896, 0.5165], ["O", 0.8458, 0.0352, 0.5993], ["O", 0.0334, 0.3167, 0.6478], ["O", 0.9177, 0.0106, 0.8424], ["O", 0.3089, 0.6898, 0.4033], ["O", 0.0451, 0.8882, 0.047], ["O", 0.3432, 0.5032, 0.571], ["Hf", 0.3474, 0.6788, 0.6491], ["O", 0.1054, 0.4199, 0.9305], ["O", 0.8398, 0.5594, 0.5314], ["O", 0.4864, 0.8367, 0.3335], ["O", 0.2586, 0.4458, 0.3663], ["O", 0.6249, 0.3231, 0.0717], ["Hf", 0.6074, 0.8029, 0.4891], ["Hf", 0.8702, 0.9138, 0.4363], ["Hf", 0.5991, 0.7177, 0.1975], ["Hf", 0.3307, 0.0689, 0.1084], ["O", 0.9587, 0.5969, 0.2674], ["O", 0.8423, 0.3545, 0.0044], ["Hf", 0.084, 0.2621, 0.0491], ["In", 0.2125, 0.8303, 0.9568], ["O", 0.7866, 0.7984, 0.561], ["Hf", 0.8517, 0.6951, 0.8841], ["O", 0.4683, 0.5871, 0.2319], ["Hf", 0.3929, 0.1918, 0.8825], ["O", 0.6895, 0.6995, 0.3625], ["O", 0.2295, 0.0071, 0.4781], ["O", 0.5112, 0.1325, 0.4361], ["Hf", 0.8738, 0.505, 0.1055], ["O", 0.4325, 0.7666, 0.8008], ["O", 0.3812, 0.5559, 0.783], ["Hf", 0.7717, 0.2354, 0.1456], ["O", 0.0802, 0.5337, 0.5445], ["O", 0.8854, 0.8482, 0.2749], ["O", 0.1243, 0.9033, 0.2843], ["O", 0.3522, 0.8648, 0.6162], ["O", 0.603, 0.4926, 0.7554], ["O", 0.7981, 0.3486, 0.7707], ["O", 0.3066, 0.3381, 0.8207], ["Hf", 0.5522, 0.6417, 0.8715], ["O", 0.6887, 0.9496, 0.4098], ["O", 0.181, 0.1671, 0.1814], ["O", 0.5622, 0.3249, 0.582], ["Hf", 0.9471, 0.1814, 0.5404], ["Hf", 0.7769, 0.9127, 0.714], ["Hf", 0.165, 0.8987, 0.6138], ["O", 0.7393, 0.5576, 0.9442], ["O", 0.3792, 0.0912, 0.7244], ["O", 0.1816, 0.9221, 0.8013], ["O", 0.5963, 0.9187, 0.6294], ["O", 0.2125, 0.6551, 0.9341], ["O", 0.9496, 0.6559, 0.0406], ["Hf", 0.2753, 0.4958, 0.9314]]}, "run_times": ["r²SCAN and HSE06 on the channel's crystal in our DFT code (8 atoms): 26 s on 16 vCPUs (Intel Xeon).", "melt, quench and vibrations of the glass with PET-MAD, 6 runs (106 atoms): 1,585 to 1,782 s each on 4 vCPUs (AMD EPYC, Intel Xeon).", "r²SCAN relaxation of the glass in our DFT code, 6 runs (106 atoms): 212 to 595 s each on 16 vCPUs (AMD EPYC).", "levels of the glass in our DFT code, once with HSE06 and twice with dielectric-dependent PBE0, 6 runs (106 atoms): 540 to 1,050 s each on 16 vCPUs (AMD EPYC).", "melt and quench of the insulator on the channel with PET-MAD, 10 runs (216 atoms): 1,036 to 1,395 s each on 16 vCPUs (AMD EPYC).", "r²SCAN relaxation of the stack in our DFT code, 10 runs (216 atoms): 170 to 409 s each on 16 vCPUs (AMD EPYC, Intel Xeon)."]}